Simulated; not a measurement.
{"formula": "Ba5Au2Zn5", "space_group": "C2/m", "property": "relaxed structure and formation energy", "method": {"name": "r²SCAN", "program": "dft", "known_error": "On alloys and other crystals with few anions or none in our tests, it missed measured formation enthalpies by 0.05 eV per atom and volumes by 1.5% on average. Its competing phases and elements may have used any of our builds. Put on one zero, their energies agreed within 0.13 meV per atom in nine of ten, but about one magnetic run in fifty ended in another state."}, "notes": ["A learned potential took the relaxation's first steps, and DFT finished it. No distortion of lower symmetry was looked for, except any that an order of spins or orbitals brings, so the crystal may be unstable against one.", "The values with spin–orbit coupling rest on a further run, with no atom moved. All the others leave it out.", "The hull is built from a list of measured and predicted phases of these elements, in the same method. Most of those were relaxed by a learned potential and then loosely by DFT, which in a few left the potential's cell as it was.", "In our tests the cohesive energies of 22 transition metals missed by 0.4 eV per atom on average, and a compound carries its elements' errors in proportion.", "The states at the Fermi level are averaged over about 0.1 eV.", "A label such as Ba1 counts that element's sites, in the structure's order.", "The formation energy is relative to bcc Ba, fcc Au and hcp Zn.", "Our list of phases has no other structure of this formula, so none was compared."], "structure": {"cell": {"a": 17.867, "b": 4.457, "c": 12.949, "beta": 131.34}, "sites": [["Ba", "2a", 0, 0, 0], ["Ba", "4i", 0.3138, 0, 0.4212], ["Ba", "4i", 0.3848, 0, 0.1936], ["Au", "4i", 0.3833, 0, 0.7385], ["Zn", "2c", 0, 0, 0.5], ["Zn", "4i", 0.0723, 0, 0.3175], ["Zn", "4i", 0.2905, 0, 0.8403]], "relaxed_in": "r²SCAN", "before_relaxation": {"source": "a calculated one from the Alexandria database", "space_group": "C2/m", "cell": {"a": 17.921, "b": 4.514, "c": 13.148, "beta": 131.82}, "sites": [["Ba", "2a", 0, 0, 0], ["Ba", "4i", 0.3115, 0, 0.4193], ["Ba", "4i", 0.3834, 0, 0.1906], ["Au", "4i", 0.3847, 0, 0.7386], ["Zn", "2c", 0, 0, 0.5], ["Zn", "4i", 0.0707, 0, 0.3204], ["Zn", "4i", 0.2903, 0, 0.8424]]}}, "values": {"formation_energy_eV_per_atom": -0.346, "energy_above_hull_meV_per_atom": 66, "cohesive_energy_eV_per_atom": 2.38, "band_gap_eV": 0.0, "states_at_fermi_level_per_eV_per_atom": 0.65, "unenhanced_sommerfeld_coefficient_mJ_per_K2_per_mol_of_atoms": 1.52, "density_g_per_cm3": 6.04, "volume_Å3_per_atom": 32.26, "magnetic_order": "none", "formation_energy_with_spin_orbit_eV_per_atom": -0.351, "band_gap_with_spin_orbit_eV": 0.0, "states_at_fermi_level_with_spin_orbit_per_eV_per_atom": 0.65, "dimensions_of_bonding": 3, "is_polar": false, "nearest_neighbours_Å": {"Au–Zn": 2.62, "Zn–Zn": 3.36, "Ba–Au": 3.38, "Ba–Zn": 3.39}, "neighbours": {"Ba1": "4 Au at 3.38 Å and 6 Zn (2 at 3.40 and 4 at 3.61 Å)", "Ba2": "7 Zn at 3.39 to 3.57 Å, 3 Au (1 at 3.42 and 2 at 3.47 Å) and 1 Ba at 3.90 Å", "Ba3": "7 Zn at 3.42 to 3.76 Å, 1 Au at 3.62 Å and 1 Ba at 3.90 Å", "Au": "3 Zn (2 at 2.62 and 1 at 2.72 Å) and 6 Ba at 3.38 to 3.62 Å", "Zn1": "2 Zn at 3.36 Å and 8 Ba (4 at 3.55 and 4 at 3.76 Å)", "Zn2": "2 Au at 2.62 Å (116° apart), 1 Zn at 3.36 Å and 6 Ba at 3.39 to 3.57 Å", "Zn3": "1 Au at 2.72 Å and 7 Ba at 3.40 to 3.69 Å"}, "lowest_mixture_of_other_formulas": [{"formula": "Ba3Au2", "space_group": "R-3", "share_of_atoms": 0.417, "formation_energy_eV_per_atom": -0.657, "structure_is_from": "the Materials Project"}, {"formula": "Ba2Zn3", "space_group": "Immm", "share_of_atoms": 0.298, "formation_energy_eV_per_atom": -0.215, "structure_is_from": "Alexandria"}, {"formula": "BaZn5", "space_group": "Cmcm", "share_of_atoms": 0.286, "formation_energy_eV_per_atom": -0.26, "structure_is_from": "the Materials Project"}], "energy_above_that_mixture_meV_per_atom": 66}, "notes_on_the_results": {"notes": ["No lower state came from starting with parallel spins."]}, "run_times": {"relaxation_and_ground_state": ["The learned potential PET-MAD, first guess at the structure, which DFT may not use (12 atoms): 11 s on 4 vCPUs (AMD EPYC).", "r²SCAN single point, 2 runs (12 atoms): 13 s (80 k-points, light settings) and 51 s (30 k-points, spin-polarised) on 4 vCPUs (AMD EPYC).", "r²SCAN single point, 3 runs (12 atoms): from 12 s (80 k-points, spin-polarised, light settings) to 19 s (288 k-points) on 16 vCPUs (AMD EPYC), summing to 46 s.", "r²SCAN relaxation (12 atoms, 120 k-points, 6 steps): 28 s on 16 vCPUs (AMD EPYC).", "r²SCAN single point with band energies (12 atoms, 120 k-points, bands at 203 k-points): 22 s on 16 vCPUs (AMD EPYC).", "r²SCAN single point with density of states (12 atoms, 60 k-points, 480-point k-mesh for the density of states): 20 s on 16 vCPUs (AMD EPYC).", "r²SCAN+SOC single point with density of states (12 atoms, 60 k-points, 480-point k-mesh for the density of states): 68 s on 16 vCPUs (AMD EPYC).", "Together these used 54 vCPU-minutes."]}}